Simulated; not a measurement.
{"formula": "Hf3ZrO8", "space_group": "I-42m", "property": "effective masses", "method": {"name": "r²SCAN without spin–orbit coupling or phonons, as the bare bands' conductivity masses, averaged over each edge's carriers at 300 K", "program": "The DFT code and BoltzTraP2 26.3.1", "known_error": "In our tests against HSE06 with spin–orbit coupling, r²SCAN's mean masses were 8% off for the electrons of 12 semiconductors and 13% off for the holes of nine, which were mostly too light."}, "notes": ["A carrier's mass is the harmonic mean over directions.", "The distance to the next band is the least at one k-point, among the states within 0.1 eV of the edge.", "Coordinates of k are in the reciprocal axes of the conventional cell.", "The remaining notes are on the crystal's structure and ground state.", "The gap in r²SCAN is typically 20 to 30% too narrow, by our tests."], "structure": {"cell": {"a": 5.067, "c": 10.419}, "sites": [["Hf", "2a", 0, 0, 0], ["Hf", "4d", 0, 0.5, 0.25], ["Zr", "2b", 0, 0, 0.5], ["O", "8i", 0.2487, 0.2487, 0.0985], ["O", "8i", 0.2498, 0.2498, 0.3478]], "relaxed_in": "r²SCAN", "starting_structure": "an ordered model of a disordered alloy, made by putting other elements into a structure from the Materials Project or the Crystallography Open Database and relaxing it with the learned potential PET-OMat"}, "values": {"electron_mass_mₑ": 1.2, "electron_masses_by_direction_mₑ": {"in the ab plane": 0.9, "along c": 3.4}, "electron_density_of_states_mass_mₑ": 1.4, "effective_density_of_conduction_states_at_300_K_per_cm3": 4e+19, "conduction_bottom_at": "Γ", "distance_to_the_next_conduction_band_eV": 0.06, "hole_mass_mₑ": 2.0, "hole_masses_by_direction_mₑ": {"in the ab plane": 2.5, "along c": 1.4}, "hole_density_of_states_mass_mₑ": 8.1, "effective_density_of_valence_states_at_300_K_per_cm3": 5.8e+20, "valence_top_at": "zone-boundary point k = (0, 0, 1)", "distance_to_the_next_valence_band_eV": 0.0}, "ground_state": {"method": "r²SCAN", "program": "dft", "energy_above_hull_meV_per_atom": 43, "magnetic_order": "none"}, "notes_on_the_results": {"notes": ["Two bands meet at the valence top."]}, "run_times": {"this_property": ["r²SCAN single point with band energies (12 atoms, 75 k-points, bands at 48 k-points): 10 s on 4 vCPUs (AMD EPYC).", "r²SCAN single point with band energies, 4 runs (12 atoms, 75 k-points): from 13 s (bands at 252 k-points) to 17 s (bands at 320 k-points) on 16 vCPUs (AMD EPYC), summing to 60 s.", "BoltzTraP2, band interpolation and Boltzmann transport (12 atoms, 7 bands, 530 irreducible k-points): 11 s on 4 vCPUs (AMD EPYC).", "Together these used 17 vCPU-minutes."]}}